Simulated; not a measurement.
{"formula": "CoNiPt", "space_group": "I4mm", "property": "magnetocrystalline anisotropy and orbital moments", "method": {"name": "r²SCAN with spin–orbit coupling, in the projected form, by second variation, summed by tetrahedra", "program": "dft", "known_error": "On 20 ferromagnetic metals in our tests, given their measured structures and orders, it had the measured easy direction for 16 and the anisotropy constant within a factor of two for 10, but another order can reverse its sign. r²SCAN has no unique form for spins that can tilt. On 60 random magnets with small cells, in the DFT code but with smearing, older PAW data and coarser k-meshes, the spin–orbit part in its multicollinear form, which we trust less, differed from the projected form's by a median of 21%, and had the other sign for 6. In the projected form, second variation came within 10% of self-consistent runs for 56 of the 58 of those that had both."}, "notes": ["The anisotropy is for 0 K, and includes the dipolar energy. We haven't tested the orbital moments against measurements.", "The remaining notes are on the crystal's structure and ground state.", "r²SCAN puts the magnetic metals Cr, Fe and Co too low in energy beside many of their compounds, so one that has been made can seem unstable, most of all where that element is among its competing phases.", "r²SCAN can give a metal moments that are too large, or that the real one lacks, and can choose the wrong order."], "caution": "Some of these results are doubtful; see the notes after them.", "values": {"anisotropy_constant_MJ_per_m3": 0.065, "anisotropy_energy_meV_per_magnetic_atom": 0.0076, "easy_axis": "c", "direction_is_clear_of_the_k_point_error": false, "spin_magnetisation_T": 0.95, "orbital_moments_μB": {"spins along c": {"Co": 0.098, "Ni": 0.062, "Pt": 0.071}, "spins along [110]": {"Co": 0.056, "Ni": 0.04, "Pt": 0.078}}}, "structure": {"cell": {"a": 2.64, "c": 10.698}, "sites": [["Co", "2a", 0, 0, 0], ["Ni", "2a", 0, 0, 0.3486], ["Pt", "2a", 0, 0, 0.673]], "relaxed_in": "r²SCAN", "starting_structure": "a calculated one from the Alexandria database"}, "ground_state": {"method": "r²SCAN", "program": "dft", "energy_above_hull_meV_per_atom": 59, "magnetic_order": "ferromagnetic"}, "notes_on_the_results": {"notes": ["Spin–orbit coupling is added to the collinear state by second variation. In r²SCAN the spin moments within atomic spheres are Co 2.10, Ni 0.85, Pt 0.29 μB. The magnetic atoms are taken to be those of Co and Ni.", "The easy axis comes out as c. Spins at right angles to it, along [110], cost 0.0076 meV per magnetic atom more, so K = 0.065 MJ/m³, to within about 0.194 from the k-points and how they are summed. K is too near its error, so which direction is easier isn't settled.", "In meV per magnetic atom, the energy along [110] less that along c is made of +0.0266 from spin–orbit coupling in second variation with smearing, −0.0057 from removing the smearing and −0.0134 from the dipolar fields between the atoms (without a sample's shape). Half the change in each element's spin–orbit energy is Co +0.2248, Ni +0.0093, Pt −0.1684. That splits what two elements cause together equally between them, and would add up to the first part if second order were exact.", "Orbital moments are means over a site's atoms, projected on orthogonalised (Löwdin) atomic orbitals, in second variation, and positive where parallel to the atom's spin.", "The anisotropy field 2|K|/M would be 0.172 T and the hardness 0.30, but no field, magnetic hardness or energy product is given as a value, since K's sign isn't settled.", "The elements' parts nearly cancel, so second variation may be far off a self-consistent result.", "The dipolar part is summed over the spin density of the run without spin–orbit coupling. It leaves out each atom's field on itself, taking an atom to be all the points that lie nearest to it. With touching spheres as the atoms, it would be −0.0130 meV per magnetic atom, in place of −0.0134.", "In its projected form, r²SCAN sees the spin density only along the direction that is being tested, so a tilt of the spins away from that direction has no exchange field.", "By the DFT code's own check, second variation's spin–orbit part may be off even in sign, through terms of higher order in the coupling or too coarse a k-mesh.", "The finest k-mesh has 30,375 points. The directions' energies are summed on it by tetrahedra, which have no smearing but converge more slowly with the k-mesh. The density, the spin and orbital moments and the elements' shares have a Gaussian smearing of 0.1 eV. The PAW data and the cutoff, of 627 eV, are the defaults of the DFT code.", "The remaining notes are on the crystal's structure and ground state.", "Another structure of this formula, one from Alexandria in space group Imm2, lies 34 meV per atom below the crystal."]}, "run_times": {"this_property": ["r²SCAN single point (3 atoms, 1,125 k-points, spin-polarised): 32 s on 4 vCPUs (Intel Xeon).", "NumPy and SciPy, dipolar sum over the spin density: 2 s on 4 vCPUs (Intel Xeon).", "r²SCAN single point with force-theorem magnetic anisotropy, continued from the converged state, 2 runs (3 atoms, 1,125 k-points, spin-polarised): 3.3 min (9,000-point k-mesh for the non-self-consistent bands) and 8.2 min (30,375-point k-mesh for the non-self-consistent bands) on 4 vCPUs (Intel Xeon).", "Together these used 48 vCPU-minutes."]}}